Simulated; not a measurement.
{"formula": "Mn(N2H5)2(SO4)2", "space_group": "P-1", "property": "lattice thermal conductivity", "of": {"temperature_K": 600}, "method": {"name": "the phonons' Boltzmann equation with three-phonon, four-phonon and isotope scattering but none by spins, and wave-like tunnelling between branches, on forces from r²SCAN+U+rVV10", "program": "The DFT code, phono3py 4.13 and FourPhonon 1.3, with our own scripts for the force constants", "known_error": "In our tests near 300 K, some in PBEsol, crystals that were too anharmonic for this method or had imaginary modes came out at 0.3 to 4 times the measured value."}, "notes": ["The forces are those of the antiferromagnetic state that was calculated, at 0 K. Heat that the spins carry is left out, and so is their scattering of phonons. That scattering would lower the lattice's part, above all where the spins are disordered. In our test at 300 K, MnF₂, MnO and MnTe, and NiO and Fe₂O₃ with a U, came out at 0.7 to 1.4 times their measured conductivities, but Cr₂O₃ at 3.4 times.", "An element's sites are numbered in the order in which the structure lists them.", "Wavevectors q are in the reciprocal axes of the conventional cell.", "The remaining notes are on the crystal's structure and ground state.", "In our tests on oxides of divalent Mn or Ni, the gap in r²SCAN with a U was mostly too narrow, by up to 1.8 eV.", "r²SCAN+U+rVV10 can choose the wrong magnetic order, or give one to a crystal that really has none."], "caution": "Some of these results are doubtful; see the notes after them.", "structure": {"cell": {"a": 5.406, "b": 5.767, "c": 7.332, "alpha": 93.44, "beta": 104.29, "gamma": 99.07}, "sites": [["Mn", "1a", 0, 0, 0], ["N", "2i", 0.0697, 0.8211, 0.2674], ["N", "2i", 0.2666, 0.6756, 0.2872], ["H", "2i", 0.0951, 0.287, 0.7215], ["H", "2i", 0.1279, 0.9349, 0.3884], ["H", "2i", 0.2206, 0.5496, 0.1739], ["H", "2i", 0.2888, 0.5969, 0.4129], ["H", "2i", 0.4387, 0.7856, 0.2888], ["S", "2i", 0.3605, 0.7431, 0.7788], ["O", "2i", 0.1639, 0.7183, 0.8909], ["O", "2i", 0.3077, 0.5275, 0.6446], ["O", "2i", 0.3393, 0.9518, 0.6721], ["O", "2i", 0.3766, 0.2353, 0.0919]], "relaxed_in": "r²SCAN+U+rVV10 (U = 1.7 eV on Mn)", "starting_structure": "a measured one from the Crystallography Open Database"}, "values": {"conductivity_W_per_m_K": null}, "ground_state": {"method": "r²SCAN+U+rVV10", "program": "dft", "energy_above_hull_meV_per_atom": 91, "magnetic_order": "antiferromagnetic"}, "notes_on_the_results": {"notes": ["The conductivity isn't settled, since the calculation gives its phonons a mean width of 29.4% of their frequencies, counting none as over 100%, which is too wide for the method, whose limit is 8%. That width may be the method's error, since the crystal has stiff bonds, with phonons up to 3457 cm⁻¹, and where such bonds swing, as in a molecular ion, this method can overstate four-phonon scattering. Without four-phonon scattering, whose calculated rates are unsure once they are so high, the mean width would be 6.4%. The fitted force constants give no imaginary phonon.", "Much of the heat would pass by tunnelling between modes, which this method overestimates in a crystal of weakly bound layers, chains or molecules. The solution itself came to 1.79 W/(m K), as a mean over directions. That and the figures below may be far off, and count as no values. In our tests, crystals that were too anharmonic mostly came out at 0.4 to 0.9 times their measured conductivities, but CuI at 4 times. The force constants were fitted to the forces in 70 randomly displaced supercells, with Born charges found by perturbation theory with PBEsol+U, on the crystal as relaxed in that, with a U of 3.9 eV on Mn.", "By direction, the solution came to 1.69 W/(m K) along a, 1.69 along b and 1.80 along c, and its principal values are 1.29, 1.76 and 2.31. The lowest lies 39° from b. The lowest isn't settled, since much of it is tunnelling between modes, which this method overestimates across weakly bound layers or chains. The middle principal value, 1.76, may be too high, since 81% of it is tunnelling between modes, which this method overestimates across weakly bound chains or molecules.", "The heat capacity is 3.14 MJ/(m³ K). In displacements as large as classical thermal motion's, the cubic forces are 20% of the harmonic ones. The strongest bonds set that figure, which says little of a loosely held atom. Over all the modes, most of which carry little heat, the phonons' widths are on average 29.4% of their frequencies, and would be 6.4% without four-phonon scattering. Four-phonon collisions make 48% of the scattering of those that carry the heat.", "Half of the heat is carried by phonons below 51 cm⁻¹, and nine tenths below 171, in a spectrum that reaches 3457 and whose widest gap runs from 1679 to 3077. Half is carried by free paths of over 3.9 nm, in modes that hold 0.48% of the heat capacity. Half is carried by phonons that are faster than 2.7 km/s, and half by those that live longer than 1.1 ps. These medians follow whichever modes still carry the heat, so more scattering can raise them.", "By frequency, in steps of 50 cm⁻¹ from zero, the shares of the heat are 45, 39, 5, 3, 1, 1 and 1%, with 5% above 350. By branch, counted from the lowest at each wavevector, the first 6 carry 34, 29, 19, 1, 1 and 1%, and the other 69 together 14%.", "These are the 8 modes with the largest shares of the heat on this mesh of 245 wavevectors, each with its number of equivalent wavevectors, its frequency, speed and lifetime, and their joint share: branch 1 at q = (1/7, 0, 0), ×2, 26 cm⁻¹, 2.8 km/s, 8.9 ps, 5.6%; branch 3 at q = (0, 1/7, 0), ×2, 41 cm⁻¹, 5.1 km/s, 2.6 ps, 5.0%; branch 1 at q = (0, 1/7, 0), ×2, 17 cm⁻¹, 2.4 km/s, 7.2 ps, 3.0%; branch 1 at q = (0, 0, 1/5), ×2, 18 cm⁻¹, 2.4 km/s, 5.8 ps, 2.8%; branch 3 at q = (0, 0, 1/5), ×2, 51 cm⁻¹, 4.9 km/s, 1.3 ps, 2.6%; branch 2 at q = (0, 1/7, 0), ×2, 30 cm⁻¹, 4.1 km/s, 1.9 ps, 2.4%; branch 3 at q = (1/7, 0, 0), ×2, 57 cm⁻¹, 5.7 km/s, 0.90 ps, 2.4%; branch 1 at q = (1/7, 1/7, −1/5), ×2, 43 cm⁻¹, 2.9 km/s, 3.4 ps, 1.9%. The modes nearest Γ also stand for the longer waves that the mesh misses, so their shares, and those of the lowest frequencies, depend on the mesh. The four-phonon rates are sampled at random, so the lifetime and share of a mode that is scattered mostly that way can be far off.", "It would be 28% higher without four-phonon scattering, the same with one isotope of each element, and the same by relaxation times. Tunnelling between modes gives 80% of it, or 1.4 W/(m K), which is left out of the shares of the heat above. Our own correction for the longest sound waves, which phono3py's mesh samples poorly, gives 4% of the conductivity. In grains of 100 nm, whose walls scatter every phonon, it is 1.76 W/(m K), or 98% as much. That includes 1.4 W/(m K) of tunnelling, which was calculated again with the walls' scattering added to the modes' widths. Of the heat in those grains, tunnelling aside, half is carried below 53 cm⁻¹ and nine tenths below 181, and the lowest three branches carry 81%. Tunnelling isn't calculated again for the mean values without four-phonon scattering and with one isotope of each element, but is held at 1.4 W/(m K).", "By the fitted force constants, the lowest optical mode at Γ is 75 cm⁻¹, with 61% of its kinetic energy on O (23% on O4 and 17% on O1), 21% on S and 14% on N; and the lowest mode of the waves that double the cell, at q = (0, 0, 1/2), is 35 cm⁻¹, moving the atoms mostly along b, with 43% of its kinetic energy on O (15% on O4 and 13% on O1), 22% on Mn, 21% on S and 12% on N. Under 40 cm⁻¹ the fit can be off by tens of cm⁻¹, and can hide a weak instability. A mode can be low because its atoms are heavy, so these shares needn't show which atom is held most loosely.", "At 600 K its phonons are strongly damped. Heat then also shifts their frequencies, which is left out, and can change the value by a third or more. The widths and the four-phonon share may be too high, and the conductivity too low, since the crystal has stiff bonds, with phonons up to 3457 cm⁻¹, and where such bonds swing, as in a molecular ion, this method can overstate four-phonon scattering. Hydrogen's zero-point motion is large, and its effect on the force constants is left out. In our test, r²SCAN gave LiH 1.5 times its measured conductivity, and NaH 3 times a pressed pellet's.", "A separate calculation of its harmonic spectrum, by frozen waves, found no imaginary mode at its own wavevectors."]}, "run_times": {"this_property": ["Drawing of randomly displaced supercells: 11 s on 4 vCPUs (AMD EPYC).", "r²SCAN+U+rVV10 single point, 74 runs (spin-polarised): from 18 s (150 atoms, 4 k-points) to 93 s (200 atoms, 4 k-points) on 16 vCPUs, summing to 50 min.", "PBEsol+U single point (50 atoms, 24 k-points, spin-polarised): 7 s on 16 vCPUs (AMD EPYC).", "PBEsol+U relaxation, 2 runs (50 atoms, spin-polarised): 26 s (96 k-points, 2 steps) and 30 s (24 k-points, 11 steps) on 16 vCPUs (AMD EPYC).", "PBEsol+U single point with band energies, 3 runs (50 atoms, 96 k-points, spin-polarised): from 30 s (bands at 15 k-points) to 62 s (bands at 117 k-points) on 16 vCPUs (AMD EPYC), summing to 2.0 min.", "PBEsol+U DFPT permittivity and Born charges with their ground state (50 atoms, 24 k-points, further k-points of its own for the field's response, spin-polarised): 68 s on 16 vCPUs (AMD EPYC).", "phono3py and FourPhonon, phonon Boltzmann transport with three-phonon scattering and randomly sampled four-phonon processes, after a fit of force constants to given forces (25 atoms, 245 three-phonon q-points): 26 min on 16 vCPUs (Intel Xeon).", "Together these used 21 vCPU-hours."]}}